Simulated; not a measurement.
{"subject": "A step of wet etching: the Si–Si bond of Si(SiH₃)(OH)₂–SiH₃, attacked in water by HF₂⁻, with 4 further water molecules", "context": "The cluster is a free molecule that stands for one site of silicon, with no lattice to hold it. The etchant is met in buffered and dilute HF. Clusters and etchants are crossed systematically, so this needn't be a workable etch, and one step's rate isn't a film's etch rate.", "cluster_smiles": "O[Si:1](O)([SiH3])[SiH3:2]", "etchant_smiles": "[F-:3].F", "numbered_atoms": "1 is the centre, 2 leaves it, and 3 or an atom like it attacks. Protons on N, O, S and halogens are free to move, so the names are of the starting forms.", "total_charge": -1, "method": {"search": "A learned potential (OrbMol-v2), with a correction for the solvent that we fitted to DFT, searched at random for the complexes, intermediates and saddles, with protons passing directly or by way of the other molecules. It kept only paths on which the named etchant breaks the named bond, though a water may bind the centre too, and which leave the cluster's other bonds whole. So an attack by another of the molecules, on another bond or on a capping group may be faster. Most of that search ran on a quicker network that we taught to copy the potential, which then refined the lowest. All structures are closed shells, so no path by way of radicals, or of the solid's own electrons and holes, was searched.", "structures_and_vibrations": "B3LYP-D4 in PySCF, in a C-PCM continuum of water with SMD's radii (but at least 2 Å for metals), then converged the lowest candidates, followed each saddle downhill to both its ends by relaxations in short steps, and gave the vibrations, by differences of its forces. Its basis is def2-SVP on H to F, and def2-TZVP on heavier atoms without the main groups' f functions, with diffuse functions on N, chalcogens and halogens. Every structure, vibration and energy here is from DFT or beyond. ", "energies": "Final energies are single points by PySCF, in the def2-TZVPD basis with density fitting, in SMD's continuum of water at 25 °C, with SMD18's radii for Br and I and at least 2 Å for each metal. Elements past Kr have def2's scalar-relativistic core potentials, and there is no other relativity, no spin–orbit coupling and no counterpoise correction. The second continuum is C-PCM, with 1.2 times the van der Waals radii (1.32 Å for H, and at least 2.4 Å for metals) and no surface tensions. The values in a vacuum are on the same structures. There most ions with two or more negative charges don't bind their last electrons, which only the basis holds in. CCSD(T) is a composite estimate of its basis limit in a vacuum, with ωB97M-V's solvation energy added: Hartree–Fock in quadruple zeta, MP2's correlation extrapolated from triple and quadruple zeta (both by PySCF), and Psi4's DLPNO-CCSD(T) less its local MP2 in triple zeta, with its normal cut-offs, but for a tight one on pairs and looser ones on triples. The bases are jun-cc-pV(n+d)Z for H, B to F and Al to Cl, cc-pwCVnZ for the d block, and aug-cc-pwCVnZ less its highest diffuse shell for the heavier p block, with core potentials from Cu on. The d block's outer cores and the heavier p block's d shells are correlated, and other cores are frozen. On 14 small reactions of ours, the local approximation was 0.014 eV (0.6% of their mean size) from canonical CCSD(T) on average, and at most 0.04 eV (3%), and bound every complex a little too weakly.", "charges_and_bond_orders": "Charges, Wiberg's bond orders (both in intrinsic atomic orbitals) and frontier levels are ωB97M-V's in SMD. Atoms are numbered by their lines in that point's own structure, and angles are in degrees.", "free_energies": "A free energy adds to each method's energy the zero-point and thermal terms of a rigid rotor and harmonic oscillator, with Grimme's free-rotor entropy for soft modes, at 1 mol/L. Each state is the lowest arrangement that was found for it, with no symmetry number or entropy of conformers, so values are for one bond. Changes of conformer and of hydrogen bonds, the moves of protons away from an intermediate's centre or within the reactants' and products' complexes, and a metal's uptake of water are all taken to be fast.", "barriers_and_rates": "The barrier is the largest rise in free energy along the path, from the separate reactants, their complex, or any intermediate that is reached before that rise's top. B3LYP-D4, with estimated thermal terms, judges which minima off the path are so reached. But where such a minimum seemed deep enough to raise the barrier, and its way in lay within about 30 kJ/mol of that top, ωB97M-V at 25 °C settles it for all methods. Every method's barrier is along the path that is lowest by ωB97M-V, which needn't be its own lowest. Rates are Eyring's, with no tunnelling or recrossing. The continuum is that of pure water at 25 °C at every temperature, which is a rough stand-in for a hot or concentrated bath, and its own entropy is counted in the energy. Bringing molecules together costs a gas's entropy here, so a barrier from the separate reactants probably grows too fast with temperature, by roughly 15 kJ/mol in 100 K, and these rates give no reliable activation energy."}, "known_errors": "These calculations missed their check against measurements, in every method. On 31 measured rates of molecules in water, ωB97M-V's barriers are 13 kJ/mol (17%) off on average, which is over a hundredfold in rate. It orders 49 of 53 clearly different pairs of molecules' rates rightly, but its differences are about as far off as the measured ones are large. Against 19 etch rates of Si, Ge and their compounds, each taken as one site's barrier, it's 27 kJ/mol (30%) off, and orders only 16 of 21 clear pairs rightly, so it doesn't predict selectivities. Its 22 activation energies are 30 kJ/mol (51%) too low on average. No molecule tested an oxidation, fluoride's attack on Si, or any bond of Si or Ge but Si–O, and nothing tested HfO₂, ZrO₂, a low-k film or any III–V compound but AlN. For Si–Si and Si–H bonds, ωB97M-V's barriers are 4 kJ/mol (5%) off on average against five etch rates of silicon, in baths with no oxidant. In our own tests, three new searches in place of the one, with an earlier and less thorough way of following them up, moved 102 barriers by 4 kJ/mol (6%) on average, 13 of them by over 10, and by at most 26. Converging and vibrating the structures again in a triple-zeta basis on every atom moved 21 smaller cases' barriers by 1.2 kJ/mol (1.4%) on average, and by at most 4. The forces leave out the grid's response. Adding it, on a finer grid, moved 34 structures' free energies by 0.3 kJ/mol on average (0.4% of a typical barrier), and by at most 3.", "separate_reactants": {"about": "The zero of every level is the cluster alone at 1 mol/L, and the etchant together with its waters at 1 mol/L, each in the continuum. The etchant's waters are arranged as in a further search, for forms with fewer hydrogen bonds, whose softer vibrations lower the free energy. ", "cluster": {"centre": "Si2", "centre's_charge": 1.08, "centre's_neighbours": [{"atoms": "Si2–Si5", "group": "SiH₃, which leaves", "length_ang": 2.353, "bond_order": 0.93, "charge": 0.33}, {"atoms": "Si2–O1", "group": "OH", "length_ang": 1.664, "bond_order": 0.75, "charge": -0.91, "hydrogen_bonds_accepted": 0, "angle_from_the_leaving_atom": 111}, {"atoms": "Si2–O3", "group": "OH", "length_ang": 1.664, "bond_order": 0.75, "charge": -0.91, "hydrogen_bonds_accepted": 0, "angle_from_the_leaving_atom": 104}, {"atoms": "Si2–Si4", "group": "SiH₃", "length_ang": 2.353, "bond_order": 0.93, "charge": 0.33, "angle_from_the_leaving_atom": 115}], "highest_filled_eV": -9.265, "lowest_empty_eV": 0.773}, "etchant_with_its_waters": {"molecules": "HF₂⁻ + 4 H₂O", "highest_filled_eV": -11.241, "imaginary_modes_counted_as_real_per_cm": ["29i", "7i"]}}, "mechanism": "associative: the centre takes a new group, and the bond breaks afterwards", "lowest_path_found": [{"point": "the reactants' complex", "molecules": "Si₃H₈O₂ + HF₂⁻ + 4 H₂O", "free_energy_at_25_C_kJ_per_mol": {"ωB97M-V": 19.9, "PBE0-D3(BJ)": 10.1, "r²SCAN-D4": 7.6, "LC-ωPBE-D3(BJ)": 21.9, "ωB97M-V in C-PCM": 12.4}, "energy_without_thermal_terms_by_ωB97M-V_kJ_per_mol": -57.1, "centre": "Si2", "centre's_charge": 1.07, "centre's_neighbours": [{"atoms": "Si2–Si5", "group": "SiH₃, which leaves", "length_ang": 2.35, "bond_order": 0.95, "charge": 0.34}, {"atoms": "Si2–O1", "group": "OH", "length_ang": 1.651, "bond_order": 0.78, "charge": -0.93, "hydrogen_bonds_accepted": 0, "angle_from_the_leaving_atom": 106}, {"atoms": "Si2–O3", "group": "OH", "length_ang": 1.659, "bond_order": 0.76, "charge": -0.9, "hydrogen_bonds_accepted": 1, "angle_from_the_leaving_atom": 106}, {"atoms": "Si2–Si4", "group": "SiH₃", "length_ang": 2.361, "bond_order": 0.91, "charge": 0.3, "angle_from_the_leaving_atom": 112}]}, {"point": "saddle 1", "what": "Between the two ends of its descents, Si2–F6 forms and H20 moves from F7 to O3.", "unstable_mode_per_cm": "58i", "that_mode_mostly_changes": ["Si2–F6"], "free_energy_at_25_C_kJ_per_mol": {"ωB97M-V": 47.8, "PBE0-D3(BJ)": 50.8, "r²SCAN-D4": 42.5, "LC-ωPBE-D3(BJ)": 53.1, "ωB97M-V in C-PCM": 46.3}, "energy_without_thermal_terms_by_ωB97M-V_kJ_per_mol": -19.7, "centre": "Si2", "centre's_charge": 1.1, "centre's_neighbours": [{"atoms": "Si2–Si5", "group": "SiH₃, which leaves", "length_ang": 2.345, "bond_order": 0.92, "charge": 0.33}, {"atoms": "Si2–O1", "group": "OH", "length_ang": 1.662, "bond_order": 0.76, "charge": -0.92, "hydrogen_bonds_accepted": 0, "angle_from_the_leaving_atom": 117}, {"atoms": "Si2–O3", "group": "OH", "length_ang": 1.735, "bond_order": 0.58, "charge": -0.85, "hydrogen_bonds_accepted": 1, "angle_from_the_leaving_atom": 103}, {"atoms": "Si2–Si4", "group": "SiH₃", "length_ang": 2.346, "bond_order": 0.92, "charge": 0.32, "angle_from_the_leaving_atom": 117}, {"atoms": "Si2–F6", "group": "F", "length_ang": 2.285, "bond_order": 0.17, "charge": -0.66, "hydrogen_bonds_accepted": 2, "angle_from_the_leaving_atom": 76}], "other_changing_bonds": [{"atoms": "O3–H20", "length_ang": 1.355, "bond_order": 0.3}, {"atoms": "F7–H20", "length_ang": 1.04, "bond_order": 0.52}], "other_imaginary_modes_counted_as_real_per_cm": ["12i"]}, {"point": "intermediate 1", "what": "an adduct", "molecules": "Si₃H₉O₂F + F⁻ + 4 H₂O", "free_energy_at_25_C_kJ_per_mol": {"ωB97M-V": 33.4, "PBE0-D3(BJ)": 36.5, "r²SCAN-D4": 27.1, "LC-ωPBE-D3(BJ)": 40.2, "ωB97M-V in C-PCM": 26.3}, "energy_without_thermal_terms_by_ωB97M-V_kJ_per_mol": -51.2, "centre": "Si2", "centre's_charge": 1.12, "centre's_neighbours": [{"atoms": "Si2–Si5", "group": "SiH₃, which leaves", "length_ang": 2.357, "bond_order": 0.92, "charge": 0.31}, {"atoms": "Si2–O1", "group": "OH", "length_ang": 1.697, "bond_order": 0.69, "charge": -0.87, "hydrogen_bonds_accepted": 1, "angle_from_the_leaving_atom": 120}, {"atoms": "Si2–O3", "group": "OH₂", "length_ang": 1.933, "bond_order": 0.4, "charge": -0.75, "hydrogen_bonds_accepted": 0, "angle_from_the_leaving_atom": 90}, {"atoms": "Si2–Si4", "group": "SiH₃", "length_ang": 2.354, "bond_order": 0.92, "charge": 0.32, "angle_from_the_leaving_atom": 122}, {"atoms": "Si2–F6", "group": "F", "length_ang": 1.756, "bond_order": 0.45, "charge": -0.66, "hydrogen_bonds_accepted": 0, "angle_from_the_leaving_atom": 90}]}, {"point": "saddle 2", "what": "Between the two ends of its descents, H20 moves from O3 to O9 and H24 moves from O9 to F7.", "unstable_mode_per_cm": "875i", "that_mode_mostly_changes": ["O3–H20", "O9–H20", "F7–H24", "O9–H24"], "free_energy_at_25_C_kJ_per_mol": {"ωB97M-V": 49.5, "PBE0-D3(BJ)": 45.9, "r²SCAN-D4": 35.3, "LC-ωPBE-D3(BJ)": 52.8, "ωB97M-V in C-PCM": 41.3}, "energy_without_thermal_terms_by_ωB97M-V_kJ_per_mol": -22.3, "centre": "Si2", "centre's_charge": 1.15, "centre's_neighbours": [{"atoms": "Si2–Si5", "group": "SiH₃, which leaves", "length_ang": 2.358, "bond_order": 0.91, "charge": 0.3}, {"atoms": "Si2–O1", "group": "OH", "length_ang": 1.702, "bond_order": 0.67, "charge": -0.88, "hydrogen_bonds_accepted": 1, "angle_from_the_leaving_atom": 118}, {"atoms": "Si2–O3", "group": "OH", "length_ang": 1.825, "bond_order": 0.49, "charge": -0.82, "hydrogen_bonds_accepted": 1, "angle_from_the_leaving_atom": 94}, {"atoms": "Si2–Si4", "group": "SiH₃", "length_ang": 2.358, "bond_order": 0.91, "charge": 0.3, "angle_from_the_leaving_atom": 122}, {"atoms": "Si2–F6", "group": "F", "length_ang": 1.795, "bond_order": 0.41, "charge": -0.67, "hydrogen_bonds_accepted": 0, "angle_from_the_leaving_atom": 88}], "other_changing_bonds": [{"atoms": "O3–H20", "length_ang": 1.249, "bond_order": 0.38}, {"atoms": "F7–H24", "length_ang": 1.189, "bond_order": 0.36}, {"atoms": "O9–H20", "length_ang": 1.172, "bond_order": 0.46}, {"atoms": "O9–H24", "length_ang": 1.162, "bond_order": 0.47}]}, {"point": "intermediate 2", "what": "an adduct", "molecules": "Si₃H₈O₂F⁻ + HF + 4 H₂O", "free_energy_at_25_C_kJ_per_mol": {"ωB97M-V": 42.0, "PBE0-D3(BJ)": 41.7, "r²SCAN-D4": 34.1, "LC-ωPBE-D3(BJ)": 48.6, "ωB97M-V in C-PCM": 34.9}, "energy_without_thermal_terms_by_ωB97M-V_kJ_per_mol": -36.8, "centre": "Si2", "centre's_charge": 1.13, "centre's_neighbours": [{"atoms": "Si2–Si5", "group": "SiH₃, which leaves", "length_ang": 2.357, "bond_order": 0.91, "charge": 0.3}, {"atoms": "Si2–O1", "group": "OH", "length_ang": 1.704, "bond_order": 0.67, "charge": -0.87, "hydrogen_bonds_accepted": 1, "angle_from_the_leaving_atom": 117}, {"atoms": "Si2–O3", "group": "OH", "length_ang": 1.772, "bond_order": 0.56, "charge": -0.9, "hydrogen_bonds_accepted": 1, "angle_from_the_leaving_atom": 97}, {"atoms": "Si2–Si4", "group": "SiH₃", "length_ang": 2.353, "bond_order": 0.91, "charge": 0.3, "angle_from_the_leaving_atom": 123}, {"atoms": "Si2–F6", "group": "F", "length_ang": 1.879, "bond_order": 0.35, "charge": -0.66, "hydrogen_bonds_accepted": 1, "angle_from_the_leaving_atom": 84}], "imaginary_modes_counted_as_real_per_cm": ["26i"]}, {"point": "saddle 3", "what": "Between the two ends of its descents, Si2–Si5 breaks.", "unstable_mode_per_cm": "56i", "that_mode_mostly_changes": ["Si2–Si5"], "free_energy_at_25_C_kJ_per_mol": {"ωB97M-V": 56.1, "PBE0-D3(BJ)": 54.6, "r²SCAN-D4": 49.3, "LC-ωPBE-D3(BJ)": 76.6, "ωB97M-V in C-PCM": 45.1}, "energy_without_thermal_terms_by_ωB97M-V_kJ_per_mol": -19.5, "centre": "Si2", "centre's_charge": 1.49, "centre's_neighbours": [{"atoms": "Si2–Si5", "group": "SiH₃, which leaves", "length_ang": 3.256, "bond_order": 0.22, "charge": -0.23}, {"atoms": "Si2–O1", "group": "OH", "length_ang": 1.643, "bond_order": 0.75, "charge": -0.9, "hydrogen_bonds_accepted": 1, "angle_from_the_leaving_atom": 88}, {"atoms": "Si2–O3", "group": "OH", "length_ang": 1.67, "bond_order": 0.7, "charge": -0.87, "hydrogen_bonds_accepted": 1, "angle_from_the_leaving_atom": 79}, {"atoms": "Si2–Si4", "group": "SiH₃", "length_ang": 2.322, "bond_order": 0.93, "charge": 0.32, "angle_from_the_leaving_atom": 75}, {"atoms": "Si2–F6", "group": "F", "length_ang": 1.654, "bond_order": 0.55, "charge": -0.62, "hydrogen_bonds_accepted": 0, "angle_from_the_leaving_atom": 174}]}, {"point": "intermediate 3", "what": "an intermediate with the bond broken and a new group on the centre", "molecules": "Si₂H₅O₂F + SiH₃⁻ + HF + 4 H₂O", "free_energy_at_25_C_kJ_per_mol": {"ωB97M-V": 38.9, "PBE0-D3(BJ)": 35.8, "r²SCAN-D4": 27.2, "LC-ωPBE-D3(BJ)": 57.7, "ωB97M-V in C-PCM": 28.3}, "energy_without_thermal_terms_by_ωB97M-V_kJ_per_mol": -26.6, "centre": "Si2", "centre's_charge": 1.57, "centre's_neighbours": [{"atoms": "Si2–Si5", "group": "SiH₃, which leaves", "length_ang": 4.028, "bond_order": 0, "charge": -0.24}, {"atoms": "Si2–O1", "group": "OH", "length_ang": 1.633, "bond_order": 0.78, "charge": -0.91, "hydrogen_bonds_accepted": 1, "angle_from_the_leaving_atom": 101}, {"atoms": "Si2–O3", "group": "OH", "length_ang": 1.639, "bond_order": 0.76, "charge": -0.91, "hydrogen_bonds_accepted": 1, "angle_from_the_leaving_atom": 49}, {"atoms": "Si2–Si4", "group": "SiH₃", "length_ang": 2.337, "bond_order": 0.92, "charge": 0.31, "angle_from_the_leaving_atom": 73}, {"atoms": "Si2–F6", "group": "F", "length_ang": 1.628, "bond_order": 0.61, "charge": -0.59, "hydrogen_bonds_accepted": 0, "angle_from_the_leaving_atom": 148}]}, {"point": "saddle 4", "what": "Between the two ends of its descents, H13 moves from O3 to Si5, H20 moves from F7 to O11 and H28 moves from O11 to O3.", "unstable_mode_per_cm": "764i", "that_mode_mostly_changes": ["Si5–H13", "O3–H13"], "free_energy_at_25_C_kJ_per_mol": {"ωB97M-V": 38.8, "PBE0-D3(BJ)": 32.6, "r²SCAN-D4": 19.9, "LC-ωPBE-D3(BJ)": 54.1, "ωB97M-V in C-PCM": 28.6}, "energy_without_thermal_terms_by_ωB97M-V_kJ_per_mol": -18.8, "note": "By ωB97M-V, with the thermal terms, it lies under a neighbouring minimum, and so is no barrier from that side.", "centre": "Si2", "centre's_charge": 1.56, "centre's_neighbours": [{"atoms": "Si2–Si5", "group": "SiH₃, which leaves", "length_ang": 4.003, "bond_order": 0, "charge": -0.11}, {"atoms": "Si2–O1", "group": "OH", "length_ang": 1.639, "bond_order": 0.77, "charge": -0.91, "hydrogen_bonds_accepted": 1, "angle_from_the_leaving_atom": 103}, {"atoms": "Si2–O3", "group": "OH", "length_ang": 1.624, "bond_order": 0.81, "charge": -0.95, "hydrogen_bonds_accepted": 1, "angle_from_the_leaving_atom": 46}, {"atoms": "Si2–Si4", "group": "SiH₃", "length_ang": 2.339, "bond_order": 0.91, "charge": 0.3, "angle_from_the_leaving_atom": 75}, {"atoms": "Si2–F6", "group": "F", "length_ang": 1.632, "bond_order": 0.61, "charge": -0.59, "hydrogen_bonds_accepted": 0, "angle_from_the_leaving_atom": 146}], "other_changing_bonds": [{"atoms": "O3–H13", "length_ang": 1.149, "bond_order": 0.48}, {"atoms": "Si5–H13", "length_ang": 1.95, "bond_order": 0.43}, {"atoms": "F7–H20", "length_ang": 1.106, "bond_order": 0.44}, {"atoms": "O11–H20", "length_ang": 1.248, "bond_order": 0.39}]}, {"point": "the products' complex", "molecules": "Si₂H₅O₂F + SiH₄ + F⁻ + 4 H₂O", "free_energy_at_25_C_kJ_per_mol": {"ωB97M-V": -97.2, "PBE0-D3(BJ)": -80.2, "r²SCAN-D4": -100.6, "LC-ωPBE-D3(BJ)": -80.5, "ωB97M-V in C-PCM": -104.7}, "energy_without_thermal_terms_by_ωB97M-V_kJ_per_mol": -172.7, "centre": "Si2", "centre's_charge": 1.58, "centre's_neighbours": [{"atoms": "Si2–Si5", "group": "SiH₄, which leaves", "length_ang": 4.234, "bond_order": 0, "charge": 0.57}, {"atoms": "Si2–O1", "group": "OH", "length_ang": 1.635, "bond_order": 0.77, "charge": -0.92, "hydrogen_bonds_accepted": 1}, {"atoms": "Si2–O3", "group": "OH", "length_ang": 1.622, "bond_order": 0.81, "charge": -0.93, "hydrogen_bonds_accepted": 0}, {"atoms": "Si2–Si4", "group": "SiH₃", "length_ang": 2.339, "bond_order": 0.91, "charge": 0.3}, {"atoms": "Si2–F6", "group": "F", "length_ang": 1.631, "bond_order": 0.6, "charge": -0.6, "hydrogen_bonds_accepted": 0}]}], "barrier": {"at_25_C_kJ_per_mol": {"ωB97M-V": 56.1, "PBE0-D3(BJ)": 54.6, "r²SCAN-D4": 49.3, "LC-ωPBE-D3(BJ)": 76.6, "ωB97M-V in C-PCM": 46.3}, "range_over_the_methods_kJ_per_mol": 30.3, "that_range_as_percent_of_ωB97M-V's_barrier": 54, "by_ωB97M-V_it_runs": "from the separate reactants to saddle 3", "its_parts_by_ωB97M-V_kJ_per_mol": {"energy_in_a_vacuum": -94.7, "the_continuum": 75.3, "zero_point_energy": 10.6, "thermal_enthalpy": -7.2, "minus_T_times_entropy": 72.1}, "the_same_rise_by_the_structures'_B3LYP-D4_kJ_per_mol": 69.2}, "rates": [{"celsius": 25, "barrier_by_ωB97M-V_kJ_per_mol": 56.1, "log10_of_the_rate_per_second_with_1_mol_per_L_of_etchant": {"ωB97M-V": 3.0, "PBE0-D3(BJ)": 3.2, "r²SCAN-D4": 4.1, "LC-ωPBE-D3(BJ)": -0.6, "ωB97M-V in C-PCM": 4.7}, "log10_of_the_dilute_rate_constant_from_the_separate_reactants_by_ωB97M-V_L_per_mol_s": 3.0}, {"celsius": 80, "barrier_by_ωB97M-V_kJ_per_mol": 69.1, "log10_of_the_rate_per_second_with_1_mol_per_L_of_etchant": {"ωB97M-V": 2.6, "PBE0-D3(BJ)": 2.9, "r²SCAN-D4": 3.6, "LC-ωPBE-D3(BJ)": -0.4, "ωB97M-V in C-PCM": 4.3}}], "net_reaction": {"about": "That bond's reaction with the neutral reagent, between separate molecules in the continuum with no explicit water, each at 1 mol/L but for water, which is pure. Against eight measured equilibria, ωB97M-V's net reactions are 28 kJ/mol (109%) too favourable for the four in which HF replaces a borate's OH, and 6 (47%) off on average for the rest. Against the NBS tables (Wagman et al., J. Phys. Chem. Ref. Data 11, Suppl. 2, 1982), ωB97M-V in SMD hydrates a lone HF 14 kJ/mol (43%) too weakly, and a water 4 kJ/mol (16%) too strongly, which by itself makes the side with HF too high.", "smiles": "F + O[Si](O)([SiH3])[SiH3] >> O[Si](O)(F)[SiH3] + [SiH4]", "free_energy_at_25_C_kJ_per_mol": {"ωB97M-V": -163.4, "PBE0-D3(BJ)": -140.1, "r²SCAN-D4": -158.7, "LC-ωPBE-D3(BJ)": -147.7, "CCSD(T)": -158.3, "ωB97M-V in C-PCM": -165.0}, "energy_without_thermal_terms_by_ωB97M-V_kJ_per_mol": -156.4}, "other_saddles_or_held_points": {"about": "These are the structures' own B3LYP-D4 energies, with no thermal terms, above the reactants' complex. None is on the paths above.", "list": [{"between": ["the reactants' complex", "intermediate 2"], "is_a_saddle": true, "energy_kJ_per_mol": 72.6, "changing_bonds_ang": ["Si–F 2.03", "F–H 1.42", "F–H 1.60", "O–H 1.04", "O–H 1.41", "O–H 1.07"]}]}, "starts_in_the_search": 8718, "series": ["Si–SiH₃, with OH or SiH₃ on the centre, in which what changes is the number of SiH₃ groups on the centre", "Si(SiH₃)–SiH₃, with H or OH on the centre, in which what changes is the number of OH groups on the centre", "Si(SiH₃)–SiH₃, with OH or F on the centre, in which what changes is the number of F groups on the centre", "M(OH)₂ with two M′H₃ groups, one of which leaves, in which what changes is the elements M and M′", "Si(SiH₃)(OH)₂–SiH₃ with each etchant"], "structures_ang": {"the separate cluster": ["O -1.272 -1.494 0.429", "Si -0.250 -0.180 0.429", "O -0.117 0.490 1.946", "Si -1.259 1.321 -1.077", "Si 1.951 -0.820 -0.104", "H -1.014 -2.288 0.924", "H -0.899 0.903 2.347", "H -2.605 1.724 -0.587", "H -0.422 2.542 -1.217", "H -1.409 0.693 -2.417", "H 2.867 0.349 -0.034", "H 1.998 -1.378 -1.482", "H 2.433 -1.861 0.844"], "the reactants' complex": ["O -1.602 -0.314 0.693", "Si -1.312 0.371 -0.781", "O 0.123 -0.139 -1.438", "Si -1.324 2.728 -0.629", "Si -2.991 -0.444 -2.208", "F 1.248 -1.776 2.999", "F -0.033 0.133 2.721", "O 0.748 -2.837 -1.303", "O 2.632 -2.120 0.631", "O 1.789 1.917 1.976", "O 2.416 0.483 -0.302", "H -1.014 -0.103 1.468", "H 0.989 0.170 -1.023", "H -0.282 3.244 0.299", "H -2.647 3.204 -0.141", "H -1.086 3.334 -1.968", "H -4.341 -0.075 -1.702", "H -2.839 0.126 -3.574", "H -2.921 -1.928 -2.311", "H 0.664 -0.915 2.885", "H 0.443 -1.906 -1.417", "H -0.017 -3.306 -0.938", "H 1.967 -2.473 -0.005", "H 2.155 -2.058 1.484", "H 1.341 2.743 1.739", "H 1.069 1.317 2.290", "H 2.229 1.041 0.492", "H 2.594 -0.419 0.062"], "saddle 1": ["O -0.280 2.274 -0.063", "Si -0.089 0.663 0.301", "O 1.639 0.753 0.435", "Si -0.459 -0.822 -1.477", "Si -0.744 -0.030 2.443", "F -2.365 0.516 0.170", "F 3.007 1.443 -1.403", "O 2.840 -1.607 0.839", "O -4.005 -1.484 0.592", "O 3.866 -1.188 -1.688", "O -2.993 2.911 -0.498", "H -1.189 2.589 -0.257", "H 2.078 -0.098 0.711", "H 0.805 -1.273 -2.134", "H -1.294 -0.197 -2.540", "H -1.155 -2.052 -1.011", "H 0.409 -0.197 3.378", "H -1.442 -1.343 2.391", "H -1.666 0.958 3.067", "H 2.395 1.183 -0.604", "H 3.558 -1.642 1.490", "H 3.287 -1.570 -0.042", "H -3.542 -2.076 1.202", "H -3.367 -0.739 0.440", "H 3.257 -1.618 -2.309", "H 3.616 -0.241 -1.716", "H -2.942 1.941 -0.279", "H -3.226 2.949 -1.438"], "intermediate 1": ["O 1.007 1.022 1.163", "Si 1.849 0.493 -0.212", "O 0.248 -0.465 -0.718", "Si 3.047 -1.530 -0.075", "Si 1.749 1.744 -2.207", "F 3.283 1.387 0.266", "F -1.726 0.809 -1.453", "O -1.656 1.771 1.007", "O -2.754 -0.508 1.953", "O -3.668 -0.873 -0.754", "O -0.663 -2.075 1.181", "H 1.548 1.587 1.736", "H -3.549 -0.863 0.215", "H 4.087 -1.567 -1.143", "H 2.225 -2.763 -0.221", "H 3.767 -1.623 1.228", "H 0.843 1.198 -3.254", "H 3.108 1.846 -2.809", "H 1.304 3.138 -1.914", "H -0.572 0.076 -1.051", "H -1.774 1.518 0.056", "H -0.702 1.576 1.155", "H -3.082 -0.439 2.862", "H -1.447 -1.585 1.537", "H -2.965 -0.253 -1.072", "H -2.387 0.387 1.716", "H -1.019 -2.906 0.831", "H -0.099 -1.104 -0.025"], "saddle 2": ["O 0.170 1.857 0.875", "Si 1.488 1.043 0.169", "O 0.448 -0.428 -0.121", "Si 1.923 1.301 -2.133", "Si 2.973 -0.108 1.593", "F 2.507 2.501 0.407", "F -3.237 0.660 -0.896", "O -2.284 0.857 1.616", "O -1.422 -0.634 -1.639", "O -1.060 -1.624 1.858", "O -2.059 -3.053 -0.356", "H 0.396 2.749 1.179", "H 0.068 -0.872 0.678", "H 1.550 2.672 -2.591", "H 1.225 0.342 -3.039", "H 3.383 1.155 -2.404", "H 3.262 0.669 2.834", "H 4.288 -0.311 0.914", "H 2.510 -1.458 2.026", "H -0.492 -0.484 -0.942", "H -2.728 0.800 0.738", "H -1.409 1.259 1.401", "H -1.180 -0.442 -2.558", "H -2.318 0.028 -1.308", "H -1.483 -2.196 1.179", "H -1.598 -0.796 1.854", "H -3.017 -3.199 -0.383", "H -1.903 -2.288 -0.951"], "intermediate 2": ["O 0.428 -0.276 -1.188", "Si -0.152 1.202 -0.568", "O -1.840 0.822 -0.951", "Si -0.557 1.352 1.745", "Si 0.044 3.083 -1.975", "F 1.603 1.646 -0.065", "F 0.378 -3.533 1.229", "O -0.819 -2.536 -0.547", "O 3.158 -0.531 -0.348", "O -3.057 -1.267 0.218", "O 2.387 -1.879 1.966", "H -0.335 -1.703 -0.824", "H -2.039 0.754 -1.897", "H 0.330 0.411 2.493", "H -1.952 1.061 2.186", "H -0.233 2.717 2.253", "H 0.107 4.340 -1.172", "H -1.087 3.260 -2.935", "H 1.293 3.046 -2.791", "H 1.384 -0.439 -1.046", "H -0.182 -3.072 0.423", "H -1.705 -2.202 -0.235", "H 2.845 0.377 -0.153", "H 2.935 -1.038 0.468", "H -2.688 -0.445 -0.212", "H -3.859 -1.481 -0.283", "H 1.961 -1.182 2.488", "H 1.652 -2.487 1.720"], "saddle 3": ["O -0.382 0.552 -1.003", "Si -1.101 -0.809 -0.430", "O -0.595 -1.281 1.090", "Si -1.719 -2.428 -1.976", "Si 1.640 -2.410 -1.154", "F -2.541 -0.145 0.042", "F 2.418 1.307 1.841", "O 2.216 1.051 -0.853", "O -1.470 2.990 -0.377", "O -1.346 2.824 2.335", "O 0.285 0.752 2.730", "H 0.610 0.681 -0.977", "H 0.192 -1.852 1.034", "H -0.967 -2.241 -3.242", "H -3.177 -2.369 -2.317", "H -1.456 -3.785 -1.434", "H 2.765 -1.536 -1.715", "H 2.458 -3.072 -0.048", "H 1.736 -3.530 -2.178", "H 1.462 1.066 2.237", "H 2.642 0.216 -1.118", "H 2.372 1.126 0.116", "H -0.871 3.667 -0.728", "H -1.075 2.127 -0.654", "H -2.248 2.652 2.645", "H -1.424 2.923 1.350", "H -0.347 1.517 2.597", "H -0.076 0.008 2.189"], "intermediate 3": ["O 0.963 0.075 -1.470", "Si 0.569 -1.424 -0.957", "O 0.133 -1.479 0.621", "Si -1.073 -2.287 -2.380", "Si -2.986 -0.738 0.808", "F 1.926 -2.321 -1.024", "F 3.495 0.601 1.832", "O 3.190 1.265 -0.752", "O -1.010 1.973 -0.798", "O -0.029 2.546 1.688", "O 1.217 0.295 2.377", "H 1.823 0.521 -1.187", "H -0.886 -1.296 0.772", "H -1.636 -3.540 -1.818", "H -0.490 -2.576 -3.717", "H -2.160 -1.289 -2.537", "H -4.107 -1.608 0.256", "H -3.686 -0.266 2.075", "H -3.281 0.502 -0.041", "H 2.453 0.456 2.090", "H 3.941 0.932 -1.267", "H 3.390 1.024 0.184", "H -0.333 1.335 -1.114", "H -1.793 1.424 -0.608", "H -0.784 2.752 2.260", "H -0.420 2.377 0.792", "H 0.729 1.141 2.149", "H 0.843 -0.392 1.767"], "saddle 4": ["O 0.996 0.076 -1.507", "Si 0.573 -1.413 -0.968", "O 0.099 -1.437 0.584", "Si -1.054 -2.265 -2.416", "Si -2.897 -0.730 0.907", "F 1.919 -2.333 -1.048", "F 3.417 0.586 1.879", "O 3.227 1.234 -0.705", "O -0.985 1.968 -0.868", "O -0.064 2.560 1.636", "O 1.128 0.288 2.343", "H 1.850 0.511 -1.197", "H -1.019 -1.225 0.746", "H -1.564 -3.566 -1.912", "H -0.498 -2.464 -3.781", "H -2.189 -1.309 -2.500", "H -4.002 -1.671 0.469", "H -3.460 -0.270 2.237", "H -3.271 0.479 0.058", "H 2.343 0.442 2.106", "H 3.989 0.871 -1.182", "H 3.375 0.996 0.242", "H -0.303 1.325 -1.168", "H -1.772 1.425 -0.684", "H -0.831 2.781 2.185", "H -0.432 2.386 0.731", "H 0.658 1.144 2.112", "H 0.767 -0.391 1.703"], "the products' complex": ["O -0.403 0.318 1.755", "Si 0.197 1.701 1.122", "O 1.160 1.448 -0.158", "Si -1.416 3.317 0.612", "Si -0.466 1.276 -3.037", "F 1.101 2.282 2.349", "F 0.215 -2.542 -1.031", "O 1.714 -1.582 2.328", "O 0.738 -3.891 1.133", "O 2.180 -0.952 -0.420", "O -1.685 -1.327 0.174", "H -0.925 -0.301 1.149", "H 0.835 0.574 -3.140", "H -2.441 2.732 -0.289", "H -2.083 3.781 1.857", "H -0.793 4.485 -0.062", "H -1.320 0.625 -2.019", "H -0.255 2.700 -2.685", "H -1.153 1.206 -4.354", "H 1.439 -1.548 -0.730", "H 0.968 -0.951 2.267", "H 1.337 -2.437 2.012", "H 0.500 -3.434 0.277", "H -0.101 -4.216 1.490", "H 2.254 -1.174 0.533", "H 1.568 0.534 -0.301", "H -0.966 -1.797 -0.352", "H -2.198 -0.828 -0.480"]}, "run_times": ["search by a learned potential (OrbMol-v2) plus a model of solvation (28 atoms): 772 s on 32 vCPUs (AMD EPYC).", "convergence of saddles, with the descents to their ends, by B3LYP-D4 in C-PCM water, in PySCF, 5 runs (28 atoms): 303 to 915 s each on 8 vCPUs (AMD EPYC, Intel Xeon).", "relaxation of the lowest candidates by B3LYP-D4 in C-PCM water, in PySCF, 5 runs (28 atoms): 238 to 607 s each on 8 vCPUs (AMD EPYC, Intel Xeon).", "vibrations by B3LYP-D4 in C-PCM water, in PySCF, 9 runs (28 atoms): 434 to 801 s each on 32 vCPUs (AMD EPYC, Intel Xeon).", "search by a learned potential (OrbMol-v2) plus a model of solvation, 2 runs (13 to 15 atoms): 25 to 422 s each on 16 vCPUs (AMD EPYC).", "relaxation of the lowest candidates by B3LYP-D4 in C-PCM water, in PySCF, 5 runs (2 to 15 atoms): 12 to 178 s each on 4 vCPUs (AMD EPYC, Intel Xeon).", "vibrations by B3LYP-D4 in C-PCM water, in PySCF, 5 runs (2 to 15 atoms): 7 to 368 s each on 4 vCPUs (AMD EPYC).", "search by a learned potential (OrbMol-v2) plus a model of solvation, 3 runs (2 to 10 atoms): 11 to 263 s each on 4 vCPUs (AMD EPYC).", "def2-TZVPD single points in PySCF, in four functionals in SMD water, and in ωB97M-V also in C-PCM and a vacuum, 14 runs (2 to 28 atoms): 11 to 4,344 s each on 4 vCPUs (AMD EPYC, Intel Xeon)."]}